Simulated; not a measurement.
{"formula": "Ti2Mo6Al", "space_group": "C2/m", "property": "Bader charges", "method": {"name": "r²SCAN, with Bader's analysis of the density", "program": "our DFT code", "known_error": "In our tests on over 100 crystals, our DFT code's and VASP's mean charges of an element differed by 0.01 e in the median, and by about 0.3 e at most, in perchlorates, where our DFT code's match a calculation with all the electrons."}, "notes": ["Sites are numbered by element in the order of the structure's list, and are given only where an element's atoms differ by 0.05 e or more.", "A Bader charge is not an oxidation state: in a salt it's usually smaller, and in an alloy it also counts how the atoms share the space.", "Our own script averages the atoms' charges, and gives any maximum of the density on a bond between two like atoms of a non-metal or metalloid to those atoms.", "Electrons between the atoms, as in an electride, count as an atom's unless the density has a maximum there."], "structure": {"cell": {"a": 13.148, "b": 4.431, "c": 5.194, "beta": 111.71}, "sites": [["Ti", "4i", 0.1155, 0, 0.5703], ["Mo", "4i", 0.2249, 0, 0.1264], ["Mo", "4i", 0.3358, 0, 0.6766], ["Mo", "4i", 0.4487, 0, 0.2372], ["Al", "2a", 0, 0, 0]], "relaxed_in": "r²SCAN", "starting_structure": "a calculated one from the Alexandria database"}, "values": {"mean_charges_e": {"Ti": 1.17, "Mo": -0.49, "Al": 0.6}, "charges_of_unlike_sites_e": {"Mo1": -0.38, "Mo2": -0.35, "Mo3": -0.75}, "mean_basin_volumes_Å3": {"Ti": 10.3, "Mo": 18.1, "Al": 11.6}}, "ground_state": {"method": "r²SCAN", "program": "our DFT code", "energy_above_hull_meV_per_atom": 85, "magnetic_order": "none"}, "run_times": {"this_property": ["Our DFT code, r²SCAN single point with Bader charges (9 atoms, 768 k-points): 20 s on 16 vCPUs (AMD EPYC)."]}}